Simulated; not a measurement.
{"subject": "Diffusion of F along the coincidence interface of Mo(110) with N-terminated wurtzite AlN(000-1)", "series": ["Solutes and the host's own atoms diffusing along the coincidence interface of Mo(110) with N-terminated wurtzite AlN(000-1), in which the moving element changes", "Diffusion of F along interfaces of Mo (bcc), in which the liner or cap changes"], "method": "Plane-wave PAW r²SCAN, at a cutoff of 570 eV, with no spin–orbit coupling, zero-point energy, tunnelling or entropy. The periodic cell has 152 sites and one defect, 8.2 Å from its images. Its size is fixed, as are the atoms at its second interface, 13.3 Å away through the Mo and 10.5 Å on the other side. The perfect crystal's cell has 128 sites, and meshes that are about as dense. A learned potential proposed the defect's forms and the hops between them, some of several atoms at once, from 4.5 Å into the Mo, where heights are negative, to 1.0 Å beyond the interface. The guest wasn't tried on the sites of the AlN or inside that, where it may lie lower. An optimiser of ours then relaxed on r²SCAN's forces the forms that might be lowest, and the forms and saddles of the lowest routes, aiming at 0.03 eV/Å, on 5 k-points and with a Gaussian smearing of 0.25 eV. Those runs had no spin. It passed by those of the host's hops that the potential, corrected by the case's DFT results, put about 0.3 eV or more under their route's top. For some lesser hop it found only a path that stays under the route's top, and no saddle. Hops in which atoms pass from site to site in a ring round the cell were left out. Each relaxed hop was traced from end to end, in steps that move no atom by more than about 1 Å, so a short one may have no points but its ends and its top. No frequencies were calculated. Each energy is a single point on 30 k-points, with a search for lower electronic states, extrapolated from a smearing of 0.15 eV. There the program solves a few k-points and interpolates to the rest, and the search's trials take a coarser mesh. The other methods are such single points on r²SCAN's deciding structures, on 30 k-points, scaled to their own volume of Mo: PBEsol (510 eV, lengths × 0.9932) and RPBE (510 eV, lengths × 1.008). Lengths, charges and moments are r²SCAN's. A route is a chain of hops that carries F on without end, at least partly along the named direction, and its migration barrier is its highest point over that defect's lowest form. A guest and its vacancy or extra atom travel together, within about half the cell's width, so routes on which they part are left out. Each activation energy counts from the lowest state in its own cell, so where the interface binds the mover it can have a higher one than the crystal and still carry more. An activation energy adds the cost of forming that defect from the lowest state of F in the same cell, with the host's atoms taken from or given to the perfect crystal.", "known_errors": "In random cases without a gap, a second search, twice as hard and on another potential, changed the easiest direction's value by 0.03 eV on average (2% of the mean value), and by over 0.1 eV in 4 of 32, and the other direction's by 0.02 eV on average (1% of the mean value), and by over 0.1 eV in 3 of 32. In tests, mostly of metals' grain boundaries, a new search in a cell of about twice the area changed the easiest direction's value by 0.15 eV on average (8% of the mean value), and by over 0.1 eV in 7 of 12, and the other direction's by 0.13 eV on average (6% of the mean value), and by over 0.1 eV in 3 of 11. One ordered boundary or interface at 0 K isn't a real one, which is more disordered and has many routes.", "lab_check": "This sort missed its lab check, of activation energies along wires' interfaces. Differences between liners or caps were off by 0.39 eV, or 128% of their measured size. Real liners and caps are often amorphous, and ours are crystals.", "clean_interface": {"method": "r²SCAN", "surface_cells_of_wire_and_partner": [6, 5], "angle_between_their_shortest_lattice_vectors_deg": 19.5, "wire_strain_percent": 0, "partner_principal_strains_percent": [1.4, -0.6], "wire_thickness_A": 13.3, "partner_thickness_A": 10.4, "wire_atoms_in_a_full_layer": 12, "wire_atoms_added_at_the_interface": 0, "wires_outer_layers": [{"atoms": 12, "spacing_from_the_partners_first_layer_A": 2.01}], "pairs_across_the_interface": {"Mo-Al": {"shortest_A": 2.73, "within_3.3_A": {"pairs_per_nm2": 21.4, "mean_A": 2.97}}, "Mo-N": {"shortest_A": 2.14, "within_2.7_A": {"pairs_per_nm2": 21.4, "mean_A": 2.39}}}, "work_of_separation_J_m2": 4.03, "work_of_parting_one_layer_within_the_wire_J_m2": 5.54, "found_by": "learned potentials' searches over translations and the number of the wire's atoms, with the lowest forms relaxed in r²SCAN. The orientation and termination were chosen, and the interface was kept sharp."}, "doubts": ["Some of these results are doubtful; see the notes after them."], "in_the_perfect_crystal": [{"defect": "F on a site", "searched": {"PET-MAD": {"starts": 5, "forms": 1}, "r²SCAN": {"forms": 1}}, "forms": [{"form": "A", "F": {"neighbours_A": {"Mo": [2.16, 2.32, 2.32, 2.33, 2.33]}, "next_atom_beyond_those_A": 3.35, "Voronoi_volume_A3": 14.7, "from_the_nearest_Mo_site_A": 1.08, "Bader_charge_e": -0.79}, "over_the_lowest_form_eV": {"r²SCAN": 0.0}}], "lowest_form_over_the_lowest_state_of_F_here_eV": {"r²SCAN": 0.0, "PBEsol": 0.0, "RPBE": 0.0}}, {"defect": "F in place of Mo, with one Mo vacancy", "not_calculated": "The learned potential put this defect's forms, and any routes that it found, over 1 eV above another's."}, {"defect": "F as an interstitial", "searched": {"PET-MAD": {"starts": 18, "forms": 1, "paths": 12}, "r²SCAN": {"forms": 1, "paths": 4}}, "forms": [{"form": "A", "F": {"neighbours_A": {"Mo": [2.03, 2.03, 2.03, 2.04]}, "next_atom_beyond_those_A": 2.9, "Voronoi_volume_A3": 11.0, "Bader_charge_e": -0.82}, "over_the_lowest_form_eV": {"r²SCAN": 0.0}}], "lowest_form_over_the_lowest_state_of_F_here_eV": {"r²SCAN": 0.35, "PBEsol": 0.41, "RPBE": 0.51}, "main_hops": [{"hop": 1, "between_forms": ["A", "A"], "atoms_that_move_A": [["F", 1.58]], "F_at_the_top": {"neighbours_A": {"Mo": [1.99, 1.99, 2.07, 2.35, 2.36]}, "next_atom_beyond_those_A": 2.78, "Voronoi_volume_A3": 11.0, "Bader_charge_e": -0.83}, "top_over_its_two_ends_eV": {"r²SCAN": [0.22, 0.22]}, "top_over_the_lowest_form_eV": {"r²SCAN": 0.22}}], "lowest_route_in_any_direction": {"hops_in_a_repeat": 2, "repeat_A": 3.15, "highest_hop": 1, "migration_barrier_eV": {"r²SCAN": 0.22, "PBEsol": 0.24, "RPBE": 0.21}}}], "at_the_interface": [{"defect": "F on a site", "searched": {"PET-MAD": {"starts": 28, "forms": 14}, "r²SCAN": {"forms": 2}}, "forms": [{"form": "A", "F": {"height_A": -0.95, "neighbours_A": {"Mo": [2.19, 2.2, 2.29, 2.36], "N": [2.48, 2.69], "Al": [2.64]}, "next_atom_beyond_those_A": 3.22, "Voronoi_volume_A3": 14.1, "from_the_nearest_Mo_site_A": 1.39}, "over_the_lowest_form_eV": {"r²SCAN": 0.0}}], "lowest_form_over_the_lowest_state_of_F_here_eV": {"r²SCAN": 0.0, "PBEsol": 0.0, "RPBE": 0.0}}, {"defect": "F in place of Mo, with one Mo vacancy", "searched": {"PET-MAD": {"starts": 292, "forms": 337, "paths": 914}, "r²SCAN": {"forms": 51, "paths": 32, "further_tops_looked_at": 58}}, "forms": [{"form": "A", "F": {"height_A": -1.03, "neighbours_A": {"Mo": [2.11, 2.19, 2.39], "Al": [2.52], "N": [2.59]}, "next_atom_beyond_those_A": 2.79, "Voronoi_volume_A3": 16.0, "from_the_nearest_Mo_site_A": 1.09}, "emptiest_Mo_site_before_it_was_emptied": {"height_A": -1.02, "neighbours_A": {"N": [2.37, 2.62], "Mo": [2.62, 2.65, 2.72, 2.75, 2.77, 2.84, 3.09, 3.11, 3.12], "Al": [2.8]}, "next_atom_beyond_those_A": 3.13, "Voronoi_volume_A3": 14.8}, "nearest_atom_to_that_site_now_A": 2.39, "F_to_that_A": 2.44, "host_atoms_well_off_their_sites": 2, "over_the_lowest_form_eV": {"r²SCAN": 0.0}}, {"form": "B", "F": {"height_A": -1.02, "neighbours_A": {"Mo": [2.08, 2.14]}, "next_atom_beyond_those_A": 2.42, "Voronoi_volume_A3": 16.6, "from_the_nearest_Mo_site_A": 1.11}, "emptiest_Mo_site_before_it_was_emptied": {"height_A": -1.02, "neighbours_A": {"N": [2.37, 2.62], "Mo": [2.62, 2.65, 2.72, 2.75, 2.77, 2.84, 3.09, 3.11, 3.12], "Al": [2.8]}, "next_atom_beyond_those_A": 3.13, "Voronoi_volume_A3": 14.8}, "nearest_atom_to_that_site_now_A": 2.29, "F_to_that_A": 2.29, "over_the_lowest_form_eV": {"r²SCAN": 0.04}}, {"form": "C", "F": {"height_A": -0.6, "neighbours_A": {"Al": [1.92], "Mo": [2.12, 2.26], "N": [2.42, 2.44]}, "next_atom_beyond_those_A": 2.64, "Voronoi_volume_A3": 14.0, "from_the_nearest_Mo_site_A": 0.91}, "emptiest_Mo_site_before_it_was_emptied": {"height_A": -1.02, "neighbours_A": {"N": [2.37, 2.62], "Mo": [2.62, 2.65, 2.72, 2.75, 2.77, 2.84, 3.09, 3.11, 3.12], "Al": [2.8]}, "next_atom_beyond_those_A": 3.13, "Voronoi_volume_A3": 14.8}, "nearest_atom_to_that_site_now_A": 2.4, "F_to_that_A": 3.75, "over_the_lowest_form_eV": {"r²SCAN": 0.27}}, {"form": "D", "F": {"height_A": -0.99, "neighbours_A": {"Mo": [2.19, 2.2, 2.25, 2.37], "N": [2.49, 2.7], "Al": [2.66]}, "next_atom_beyond_those_A": 3.27, "Voronoi_volume_A3": 14.2, "from_the_nearest_Mo_site_A": 1.35}, "emptiest_Mo_site_before_it_was_emptied": {"height_A": -1.03, "neighbours_A": {"N": [2.45, 2.48], "Mo": [2.61, 2.62, 2.67, 2.74, 2.84, 2.84, 3.04], "Al": [2.76]}, "next_atom_beyond_those_A": 3.1, "Voronoi_volume_A3": 14.7}, "nearest_atom_to_that_site_now_A": 2.49, "F_to_that_A": 5.13, "over_the_lowest_form_eV": {"r²SCAN": 0.69}}, {"form": "E", "F": {"height_A": -1.01, "neighbours_A": {"Mo": [2.1, 2.17]}, "next_atom_beyond_those_A": 2.41, "Voronoi_volume_A3": 17.0, "from_the_nearest_Mo_site_A": 1.37}, "emptiest_Mo_site_before_it_was_emptied": {"height_A": -1.01, "neighbours_A": {"N": [2.19], "Mo": [2.62, 2.65, 2.68, 2.75, 2.77, 2.81], "Al": [2.99]}, "next_atom_beyond_those_A": 3.05, "Voronoi_volume_A3": 15.1}, "nearest_atom_to_that_site_now_A": 1.87, "F_to_that_A": 1.87, "over_the_lowest_form_eV": {"r²SCAN": 0.72}}, {"form": "F", "F": {"height_A": -0.95, "neighbours_A": {"Mo": [2.22, 2.23, 2.29, 2.29], "N": [2.47, 2.74], "Al": [2.59]}, "next_atom_beyond_those_A": 3.05, "Voronoi_volume_A3": 14.4, "from_the_nearest_Mo_site_A": 1.12}, "emptiest_Mo_site_before_it_was_emptied": {"height_A": -1.02, "neighbours_A": {"N": [2.37, 2.62], "Mo": [2.62, 2.65, 2.72, 2.75, 2.77, 2.84, 3.09, 3.11, 3.12], "Al": [2.8]}, "next_atom_beyond_those_A": 3.13, "Voronoi_volume_A3": 14.8}, "nearest_atom_to_that_site_now_A": 2.38, "F_to_that_A": 4.29, "over_the_lowest_form_eV": {"r²SCAN": 1.2}}, {"form": "G", "F": {"height_A": -1.07, "neighbours_A": {"Mo": [2.07, 2.09, 2.15]}, "next_atom_beyond_those_A": 2.56, "Voronoi_volume_A3": 16.2, "from_the_nearest_Mo_site_A": 1.44}, "emptiest_Mo_site_before_it_was_emptied": {"height_A": -1.01, "neighbours_A": {"N": [2.19], "Mo": [2.62, 2.65, 2.68, 2.75, 2.77, 2.81], "Al": [2.99]}, "next_atom_beyond_those_A": 3.05, "Voronoi_volume_A3": 15.1}, "nearest_atom_to_that_site_now_A": 2.19, "F_to_that_A": 2.33, "host_atoms_well_off_their_sites": 1, "over_the_lowest_form_eV": {"r²SCAN": 1.24}}, {"form": "H", "F": {"height_A": -0.94, "neighbours_A": {"Mo": [2.13, 2.19, 2.26, 2.77], "N": [2.48, 2.68], "Al": [2.56]}, "next_atom_beyond_those_A": 3.29, "Voronoi_volume_A3": 14.4, "from_the_nearest_Mo_site_A": 1.27}, "emptiest_Mo_site_before_it_was_emptied": {"height_A": -1.01, "neighbours_A": {"N": [2.19], "Mo": [2.62, 2.65, 2.68, 2.75, 2.77, 2.81], "Al": [2.99]}, "next_atom_beyond_those_A": 3.05, "Voronoi_volume_A3": 15.1}, "nearest_atom_to_that_site_now_A": 2.15, "F_to_that_A": 4.67, "over_the_lowest_form_eV": {"r²SCAN": 1.28}}], "main_hops": [{"hop": 1, "between_forms": ["D", "C"], "atoms_that_move_A": [["Mo", 2.71], ["F", 1.31]], "F_at_the_top": {"height_A": -0.96, "neighbours_A": {"Mo": [2.17, 2.21, 2.22]}, "next_atom_beyond_those_A": 2.49, "Voronoi_volume_A3": 14.5}, "top_over_its_two_ends_eV": {"r²SCAN": [0.89, 1.32]}, "top_over_the_lowest_form_eV": {"r²SCAN": 1.59}}, {"hop": 2, "between_forms": ["G", "H"], "atoms_that_move_A": [["F", 2.45]], "F_at_the_top": {"height_A": -1.25, "neighbours_A": {"Mo": [2.18, 2.38, 2.71, 2.76, 2.83], "N": [2.54], "Al": [2.84]}, "next_atom_beyond_those_A": 2.93, "Voronoi_volume_A3": 15.1}, "top_over_its_two_ends_eV": {"r²SCAN": [0.72, 0.68]}, "top_over_the_lowest_form_eV": {"r²SCAN": 1.96}}, {"hop": 3, "between_forms": ["E", "F"], "atoms_that_move_A": [["Mo", 2.8]], "Mo_at_the_top": {"height_A": -0.99, "neighbours_A": {"N": [2.18], "Mo": [2.48, 2.51]}, "next_atom_beyond_those_A": 2.77, "Voronoi_volume_A3": 17.0, "moment_muB": 0.33}, "top_over_its_two_ends_eV": {"r²SCAN": [1.38, 0.9]}, "top_over_the_lowest_form_eV": {"r²SCAN": 2.1}}], "lowest_route_along_[-111]": {"hops_in_a_repeat": 9, "repeat_A": {"[-111]": 5.46, "[1-12]": 0.0}, "highest_hop": 1, "migration_barrier_eV": {"r²SCAN": 1.59, "PBEsol": 1.59, "RPBE": 1.58}}, "lowest_route_along_[1-12]": {"hops_in_a_repeat": 26, "repeat_A": {"[-111]": 2.73, "[1-12]": 7.72}, "highest_hop": 3, "migration_barrier_eV": {"r²SCAN": 2.1, "PBEsol": 2.04, "RPBE": 2.05}}}, {"defect": "F as an interstitial", "searched": {"PET-MAD": {"starts": 198, "forms": 55, "paths": 156}, "r²SCAN": {"forms": 6, "paths": 4, "further_tops_looked_at": 20}}, "forms": [{"form": "A", "F": {"height_A": -0.46, "neighbours_A": {"Mo": [2.07, 2.1, 2.12, 2.54], "N": [2.32, 2.38], "Al": [2.45]}, "next_atom_beyond_those_A": 2.74, "Voronoi_volume_A3": 10.6}, "over_the_lowest_form_eV": {"r²SCAN": 0.0}}, {"form": "B", "F": {"height_A": -0.35, "neighbours_A": {"Al": [1.96], "Mo": [2.01, 2.07, 2.16], "N": [2.27, 2.39, 2.54]}, "next_atom_beyond_those_A": 2.98, "Voronoi_volume_A3": 10.4}, "over_the_lowest_form_eV": {"r²SCAN": 0.07}}, {"form": "C", "F": {"height_A": -0.46, "neighbours_A": {"Mo": [2.01, 2.07, 2.1], "N": [2.28, 2.49]}, "next_atom_beyond_those_A": 2.6, "Voronoi_volume_A3": 11.5}, "atoms_between_sites": ["F", "Mo"], "host_atoms_well_off_their_sites": 1, "over_the_lowest_form_eV": {"r²SCAN": 0.23}}, {"form": "D", "F": {"height_A": -0.43, "neighbours_A": {"Mo": [2.01, 2.08, 2.13], "N": [2.28, 2.39], "Al": [2.32]}, "next_atom_beyond_those_A": 2.8, "Voronoi_volume_A3": 10.9}, "over_the_lowest_form_eV": {"r²SCAN": 0.23}}, {"form": "E", "F": {"height_A": -0.33, "neighbours_A": {"Al": [1.97], "Mo": [2.06, 2.07, 2.11], "N": [2.32, 2.33, 2.47]}, "next_atom_beyond_those_A": 2.71, "Voronoi_volume_A3": 10.1}, "over_the_lowest_form_eV": {"r²SCAN": 0.23}}, {"form": "F", "F": {"height_A": -0.34, "neighbours_A": {"Mo": [1.99, 2.06, 2.08], "N": [2.22, 2.35], "Al": [2.31]}, "next_atom_beyond_those_A": 2.8, "Voronoi_volume_A3": 10.5}, "over_the_lowest_form_eV": {"r²SCAN": 0.53}}], "main_hops": [{"hop": 1, "between_forms": ["F", "C"], "atoms_that_move_A": [["F", 2.08], ["Mo", 0.93]], "F_at_the_top": {"height_A": -0.4, "neighbours_A": {"Mo": [1.97, 2.08], "Al": [2.07], "N": [2.19]}, "next_atom_beyond_those_A": 2.48, "Voronoi_volume_A3": 10.4}, "top_over_its_two_ends_eV": {"r²SCAN": [0.34, 0.64]}, "top_over_the_lowest_form_eV": {"r²SCAN": 0.86}}, {"hop": 2, "between_forms": ["E", "C"], "atoms_that_move_A": [["F", 1.61], ["Mo", 1.01]], "F_at_the_top": {"height_A": -0.34, "neighbours_A": {"Mo": [1.98, 2.02], "Al": [2.09], "N": [2.25, 2.37]}, "next_atom_beyond_those_A": 2.63, "Voronoi_volume_A3": 11.7}, "top_over_its_two_ends_eV": {"r²SCAN": [0.87, 0.87]}, "top_over_the_lowest_form_eV": {"r²SCAN": 1.1}}, {"hop": 3, "between_forms": ["E", "D"], "atoms_that_move_A": [["F", 2.46]], "F_at_the_top": {"height_A": -0.19, "neighbours_A": {"Mo": [1.96, 1.97]}, "next_atom_beyond_those_A": 2.22, "Voronoi_volume_A3": 10.6}, "top_over_its_two_ends_eV": {"r²SCAN": [0.95, 0.96]}, "top_over_the_lowest_form_eV": {"r²SCAN": 1.19}}, {"hop": 4, "between_forms": ["F", "D"], "atoms_that_move_A": [["F", 2.74]], "F_at_the_top": {"height_A": -0.14, "neighbours_A": {"Mo": [1.97, 2.06], "Al": [2.18], "N": [2.2]}, "next_atom_beyond_those_A": 2.52, "Voronoi_volume_A3": 11.9}, "top_over_its_two_ends_eV": {"r²SCAN": [0.74, 1.04]}, "top_over_the_lowest_form_eV": {"r²SCAN": 1.26}}], "lowest_route_along_[-111]": {"hops_in_a_repeat": 4, "repeat_A": {"[-111]": 2.73, "[1-12]": 7.72}, "highest_hop": 4, "migration_barrier_eV": {"r²SCAN": 1.26, "PBEsol": 1.31, "RPBE": 1.07}}, "lowest_route_along_[1-12]": {"hops_in_a_repeat": 4, "repeat_A": {"[-111]": 2.73, "[1-12]": 7.72}, "highest_hop": 4, "migration_barrier_eV": {"r²SCAN": 1.26, "PBEsol": 1.31, "RPBE": 1.07}}}], "result": {"in the perfect crystal": {"carried_in_r²SCAN_by": "F as an interstitial", "activation_energy_eV": {"r²SCAN": 0.57, "PBEsol": 0.65, "RPBE": 0.71}}, "along [-111]": {"carried_in_r²SCAN_by": "F in place of Mo, with one Mo vacancy", "activation_energy_eV": {"r²SCAN": 1.99, "PBEsol": 2.18, "RPBE": 1.74}}, "along [1-12]": {"carried_in_r²SCAN_by": "F as an interstitial", "activation_energy_eV": {"r²SCAN": 2.12, "PBEsol": 2.19, "RPBE": 2.1}}, "segregation_energy_eV_negative_if_bound": {"r²SCAN": -3.36, "PBEsol": -3.05, "RPBE": -3.13}, "easiest_top_over_the_lowest_state_in_the_perfect_crystal_eV": {"r²SCAN": -1.37, "PBEsol": -0.87, "RPBE": -1.39}, "easiest_direction_less_the_perfect_crystal_eV": {"r²SCAN": 1.42, "PBEsol": 1.53, "RPBE": 1.03}, "agreement": "The methods agree on the sign. In r²SCAN, PBEsol and RPBE the activation energy is higher along the interface. They span 0.50 eV, or 33% of the largest.", "with_the_segregation_energy_counted": {"about": "That difference plus the segregation energy is the change in the activation energy of the flux of F, while it's dilute and in equilibrium with the perfect crystal. A strongly bound one soon fills its sites, and then gains less.", "easiest_direction_less_the_perfect_crystal_eV": {"r²SCAN": -1.94, "PBEsol": -1.52, "RPBE": -2.1}, "agreement": "The methods agree on the sign. In r²SCAN, PBEsol and RPBE that flux has a lower activation energy along the interface. They span 0.58 eV, or 28% of the largest."}, "log10_rates": {"about": "The common logarithm of (kT/h) exp(−E/kT), per second, with that activation energy as E. The prefactor is assumed, and entropies and correlation are left out, so it may be off by a few powers of ten.", "at_100_C": {"easiest direction": {"r²SCAN": -14.0, "PBEsol": -16.6, "RPBE": -10.6, "spread": 6.0}, "perfect crystal": {"r²SCAN": 5.2, "PBEsol": 4.1, "RPBE": 3.3, "spread": 1.9}}, "at_400_C": {"easiest direction": {"r²SCAN": -1.8, "PBEsol": -3.2, "RPBE": 0.1, "spread": 3.3}, "perfect crystal": {"r²SCAN": 8.9, "PBEsol": 8.3, "RPBE": 7.8, "spread": 1.1}}}}, "structures": {"of": "F in place of Mo, with one Mo vacancy, at the interface, relaxed in r²SCAN", "cell_A": [[-2.7286, 7.7175, 0.0], [-10.9142, 0.0, 0.0], [-1.0442, -0.6612, 23.7837]], "interface_at_z_A": 11.89, "symbols": "N N N N N Al Al Al Al Al N N N N N Al Al Al Al Al Mo Mo Mo Mo Mo Mo Mo Mo Mo Mo Mo Mo N N N N N Al Al Al Al Al N N N N N Al Al Al Al Al N N N N N Al Al Al Al Al N N N N N Al Al Al Al Al N N N N N Al Al Al Al Al N N N N N Al Al Al Al Al Mo Mo Mo Mo Mo Mo Mo Mo Mo Mo Mo Mo Mo Mo Mo Mo Mo Mo Mo Mo Mo Mo Mo Mo Mo Mo Mo Mo Mo Mo Mo Mo Mo Mo Mo Mo Mo Mo Mo Mo Mo Mo Mo Mo Mo Mo Mo Mo Mo Mo Mo Mo Mo Mo Mo Mo Mo Mo F", "lowest_form_A": [[-8.13, 5.99, 20.38], [-5.42, 1.34, 20.42], [-5.43, 4.42, 20.34], [-2.67, -0.19, 20.37], [-2.71, 2.91, 20.39], [-6.33, -0.21, 21.06], [-6.36, 2.88, 21.02], [-6.3, 5.96, 21.0], [-3.6, 1.35, 21.03], [-3.64, 4.48, 21.0], [-2.67, 5.99, 20.38], [0.04, 1.34, 20.42], [0.03, 4.42, 20.34], [2.79, -0.19, 20.37], [2.75, 2.91, 20.39], [-0.88, -0.21, 21.06], [-0.9, 2.88, 21.02], [-0.84, 5.96, 21.0], [1.86, 1.35, 21.03], [1.82, 4.48, 21.0], [-7.07, 6.2, 23.65], [-5.21, 1.09, 23.52], [-6.07, 3.68, 23.65], [-4.33, 6.13, 23.61], [-2.48, 1.01, 23.63], [-3.35, 3.6, 23.63], [-1.61, 6.2, 23.65], [0.25, 1.09, 23.52], [-0.61, 3.68, 23.65], [1.13, 6.13, 23.61], [2.97, 1.01, 23.63], [2.11, 3.6, 23.63], [-0.76, -0.15, 12.85], [-6.28, 2.83, 12.97], [-6.37, 5.92, 12.94], [-3.55, 1.34, 12.87], [-3.62, 4.45, 13.05], [-8.15, 5.95, 13.49], [-5.38, 1.24, 13.39], [-5.42, 4.41, 13.54], [-2.61, -0.23, 13.36], [-2.67, 2.89, 13.54], [-8.15, 5.96, 15.38], [-5.4, 1.29, 15.33], [-5.41, 4.41, 15.43], [-2.65, -0.22, 15.32], [-2.67, 2.87, 15.43], [-0.87, -0.2, 15.98], [-6.3, 2.85, 15.99], [-6.32, 5.98, 15.96], [-3.59, 1.31, 15.95], [-3.6, 4.42, 16.0], [-6.33, -0.2, 17.88], [-6.34, 2.86, 17.89], [-6.33, 5.98, 17.86], [-3.62, 1.34, 17.87], [-3.6, 4.43, 17.89], [-8.13, 5.98, 18.48], [-5.41, 1.33, 18.5], [-5.42, 4.42, 18.45], [-2.68, -0.2, 18.48], [-2.7, 2.89, 18.48], [4.48, -0.3, 12.75], [-0.84, 2.88, 13.02], [-0.9, 5.92, 12.99], [1.94, 1.36, 12.82], [1.84, 4.37, 12.88], [-2.7, 6.0, 13.52], [0.1, 1.36, 13.52], [0.05, 4.41, 13.55], [2.75, -0.24, 13.53], [2.85, 2.86, 13.55], [-2.68, 5.98, 15.42], [0.09, 1.34, 15.41], [0.07, 4.43, 15.44], [2.78, -0.2, 15.41], [2.79, 2.88, 15.42], [4.59, -0.21, 15.99], [-0.86, 2.87, 16.0], [-0.88, 5.97, 16.0], [1.87, 1.34, 16.02], [1.87, 4.43, 16.01], [-0.88, -0.19, 17.88], [-0.88, 2.87, 17.9], [-0.88, 5.98, 17.89], [1.85, 1.34, 17.91], [1.86, 4.43, 17.9], [-2.68, 5.98, 18.48], [0.04, 1.34, 18.5], [0.04, 4.42, 18.47], [2.78, -0.2, 18.48], [2.77, 2.89, 18.49], [-6.9, 5.57, 2.03], [-5.08, 0.44, 2.02], [-5.97, 3.0, 2.01], [-4.15, 5.59, 2.04], [-2.36, 0.44, 2.0], [-3.26, 2.99, 2.02], [-2.34, 4.29, 4.25], [-3.26, 6.88, 4.25], [-1.44, 1.72, 4.25], [-5.08, 4.3, 4.25], [-5.99, 6.87, 4.25], [-4.17, 1.72, 4.24], [-3.27, 3.01, 6.46], [-4.18, 5.59, 6.47], [-2.36, 0.44, 6.49], [-6.01, 3.03, 6.45], [-6.92, 5.61, 6.46], [-5.09, 0.46, 6.49], [-4.23, 1.81, 8.68], [-5.14, 4.36, 8.59], [-5.99, 6.93, 8.73], [-1.4, 1.69, 8.61], [-2.33, 4.27, 8.64], [-3.2, 6.83, 8.76], [-3.05, 1.91, 10.9], [-6.1, 3.14, 10.91], [-6.77, 5.5, 10.87], [0.28, 0.29, 10.88], [-3.65, 4.27, 10.99], [-1.44, 5.57, 2.03], [0.38, 0.44, 2.02], [-0.51, 2.99, 2.01], [1.3, 5.58, 2.04], [3.1, 0.44, 2.0], [2.2, 2.99, 2.01], [3.1, 4.3, 4.25], [2.19, 6.88, 4.25], [4.01, 1.72, 4.24], [0.38, 4.3, 4.25], [-0.52, 6.87, 4.26], [1.29, 1.72, 4.24], [2.19, 3.02, 6.5], [1.28, 5.6, 6.5], [3.1, 0.45, 6.5], [-0.52, 3.0, 6.46], [-1.44, 5.58, 6.47], [0.4, 0.41, 6.48], [1.25, 1.74, 8.72], [0.41, 4.32, 8.72], [-0.49, 6.89, 8.75], [3.96, 1.74, 8.76], [3.06, 4.32, 8.7], [2.24, 6.91, 8.75], [-0.8, 3.0, 10.92], [-1.26, 5.62, 10.91], [3.04, 0.49, 10.88], [2.06, 3.05, 10.95], [1.48, 5.68, 10.97], [-5.58, 7.25, 10.86]], "top_of_the_easiest_route_A": [[-8.13, 5.99, 20.38], [-5.42, 1.34, 20.42], [-5.43, 4.42, 20.34], [-2.67, -0.19, 20.37], [-2.71, 2.91, 20.39], [-6.33, -0.21, 21.06], [-6.36, 2.88, 21.02], [-6.3, 5.96, 21.0], [-3.6, 1.35, 21.03], [-3.64, 4.48, 21.0], [-2.67, 5.99, 20.38], [0.04, 1.34, 20.42], [0.03, 4.42, 20.34], [2.79, -0.19, 20.37], [2.75, 2.91, 20.39], [-0.88, -0.21, 21.06], [-0.9, 2.88, 21.02], [-0.84, 5.96, 21.0], [1.86, 1.35, 21.03], [1.82, 4.48, 21.0], [-7.07, 6.2, 23.65], [-5.21, 1.09, 23.52], [-6.07, 3.68, 23.65], [-4.33, 6.13, 23.61], [-2.48, 1.01, 23.63], [-3.35, 3.6, 23.63], [-1.61, 6.2, 23.65], [0.25, 1.09, 23.52], [-0.61, 3.68, 23.65], [1.13, 6.13, 23.61], [2.97, 1.01, 23.63], [2.11, 3.6, 23.63], [-1.01, -0.31, 12.78], [-6.33, 2.83, 13.0], [-6.42, 5.88, 13.06], [-3.65, 1.22, 12.75], [-3.72, 4.47, 12.94], [-8.19, 5.88, 13.58], [-5.45, 1.26, 13.5], [-5.45, 4.38, 13.59], [-2.77, -0.3, 13.54], [-2.76, 2.87, 13.32], [-8.19, 5.92, 15.45], [-5.43, 1.28, 15.38], [-5.45, 4.38, 15.47], [-2.72, -0.24, 15.42], [-2.72, 2.84, 15.3], [-0.9, -0.23, 15.99], [-6.36, 2.83, 16.01], [-6.37, 5.93, 16.02], [-3.63, 1.32, 15.98], [-3.62, 4.38, 15.97], [-6.35, -0.22, 17.89], [-6.37, 2.84, 17.9], [-6.36, 5.96, 17.9], [-3.63, 1.33, 17.89], [-3.62, 4.41, 17.88], [-8.16, 5.96, 18.48], [-5.43, 1.32, 18.51], [-5.43, 4.4, 18.46], [-2.7, -0.21, 18.48], [-2.71, 2.88, 18.49], [4.58, -0.33, 12.84], [-0.9, 2.8, 12.82], [-0.96, 5.9, 13.01], [1.86, 1.27, 12.87], [1.82, 4.37, 12.89], [-2.77, 5.93, 13.54], [0.02, 1.24, 13.37], [-0.0, 4.34, 13.48], [2.76, -0.28, 13.47], [2.77, 2.8, 13.53], [-2.72, 5.95, 15.42], [0.02, 1.28, 15.31], [0.02, 4.37, 15.38], [2.76, -0.24, 15.38], [2.74, 2.84, 15.41], [4.55, -0.24, 16.01], [-0.92, 2.82, 15.93], [-0.9, 5.93, 15.97], [1.81, 1.29, 15.97], [1.81, 4.37, 16.01], [-0.9, -0.21, 17.88], [-0.91, 2.84, 17.86], [-0.89, 5.95, 17.87], [1.81, 1.32, 17.88], [1.82, 4.41, 17.9], [-2.7, 5.96, 18.47], [0.02, 1.32, 18.5], [0.01, 4.4, 18.46], [2.76, -0.22, 18.48], [2.74, 2.86, 18.49], [-6.87, 5.61, 2.03], [-5.04, 0.48, 2.02], [-5.94, 3.02, 2.01], [-4.13, 5.62, 2.05], [-2.33, 0.47, 2.0], [-3.23, 3.03, 2.02], [-2.31, 4.34, 4.26], [-3.22, 6.92, 4.25], [-1.4, 1.77, 4.24], [-5.03, 4.34, 4.26], [-5.95, 6.92, 4.28], [-4.13, 1.77, 4.27], [-3.18, 3.09, 6.52], [-4.11, 5.66, 6.52], [-2.28, 0.51, 6.5], [-5.93, 3.1, 6.51], [-6.82, 5.67, 6.48], [-5.01, 0.54, 6.51], [-4.11, 1.82, 8.78], [-5.01, 4.37, 8.73], [-5.88, 6.98, 8.73], [-1.38, 1.76, 8.73], [-2.28, 4.37, 8.72], [-3.15, 6.92, 8.79], [-4.85, 0.5, 10.9], [-6.11, 3.1, 10.92], [-6.62, 5.71, 10.94], [-2.26, 0.51, 10.92], [-4.17, 5.78, 11.02], [-1.42, 5.6, 2.03], [0.41, 0.47, 2.02], [-0.48, 3.03, 2.01], [1.33, 5.62, 2.04], [3.12, 0.47, 2.0], [2.23, 3.03, 2.02], [3.16, 4.34, 4.26], [2.24, 6.92, 4.24], [4.07, 1.77, 4.25], [0.42, 4.35, 4.26], [-0.49, 6.92, 4.25], [1.33, 1.77, 4.25], [2.27, 3.09, 6.46], [1.37, 5.67, 6.46], [3.18, 0.52, 6.46], [-0.47, 3.09, 6.46], [-1.4, 5.65, 6.48], [0.42, 0.51, 6.46], [1.33, 1.81, 8.64], [0.44, 4.4, 8.64], [-0.43, 6.97, 8.6], [4.04, 1.83, 8.78], [3.14, 4.43, 8.69], [2.27, 6.99, 8.71], [2.42, 0.83, 10.77], [-0.42, 3.04, 10.73], [-1.01, 5.95, 10.9], [2.14, 3.44, 10.86], [1.44, 5.97, 10.98], [-2.29, 4.15, 10.93]]}, "notes_on_the_results": {"doubts": ["For F in place of Mo, with one Mo vacancy, at the interface: in this narrow cell it can travel through its periodic image, by a closed row of displaced atoms or by leaving a part of itself behind, which is no lone defect's route. Such forms, and the hops whose proposed paths do so, were set aside. ", "For F as an interstitial, at the interface: the host can rebuild around it into a structure that is 0.83 eV lower in r²SCAN, at the relaxations' settings. That was set aside, so its forms here are only metastable, and a route through rebuilt ones might have a lower top.", "For F as an interstitial, at the interface: it probably lies lower just beyond the searched zone, so it may not stay at the interface."]}, "run_times": ["search for forms and paths on the learned potential PET-MAD, 29 runs (127 to 153 atoms): 1 to 2,172 s each on 8 vCPUs (AMD EPYC, AMD EPYC 9755, Intel Xeon).", "search for forms and paths on the learned potential PET-MAD, 3 runs (151 to 153 atoms): 2,024 to 9,949 s each on 16 vCPUs (AMD EPYC 9755, Intel Xeon Platinum 8488C).", "force constants on the learned potential PET-MAD, from which DFT's optimiser starts, 28 runs (151 to 153 atoms): 51 to 522 s each on 8 vCPUs (AMD EPYC 9755).", "r²SCAN relaxations of forms, paths and saddles in the DFT code, 34 runs (151 to 153 atoms): 25 to 399 s each on one H100.", "r²SCAN single point, with a search for lower electronic states, in the DFT code, 23 runs (151 to 153 atoms): 44 to 79 s each on one H100.", "PBEsol stresses of the perfect crystal, for its lattice, in the DFT code (1 atoms): 5 s on 16 vCPUs (AMD EPYC).", "PBEsol single point, with a search for lower electronic states, in the DFT code, 8 runs (151 to 153 atoms): 23 to 27 s each on one H100.", "RPBE stresses of the perfect crystal, for its lattice, in the DFT code (1 atoms): 4 s on 16 vCPUs (AMD EPYC).", "RPBE single point, with a search for lower electronic states, in the DFT code, 8 runs (151 to 153 atoms): 24 to 38 s each on one H100.", "r²SCAN relaxations of forms, paths and saddles in the DFT code, 5 runs (128 to 129 atoms): 167 to 775 s each on 16 vCPUs (AMD EPYC).", "r²SCAN single point, with a search for lower electronic states, in the DFT code, 3 runs (128 to 129 atoms): 37 to 40 s each on one H200.", "PBEsol single point, with a search for lower electronic states, in the DFT code, 3 runs (128 to 129 atoms): 29 to 32 s each on one H200.", "RPBE single point, with a search for lower electronic states, in the DFT code, 3 runs (128 to 129 atoms): 16 to 25 s each on one H200.", "r²SCAN relaxations of forms, paths and saddles in the DFT code, in which at least one calculation stopped for want of memory, 5 runs: 123 to 433 s each on 8 vCPUs (AMD EPYC).", "r²SCAN relaxations of forms, paths and saddles in the DFT code (129 atoms): 398 s on 32 vCPUs (AMD EPYC).", "r²SCAN single point, with a search for lower electronic states, in the DFT code (128 atoms): 310 s on 16 vCPUs (AMD EPYC).", "PBEsol single point, with a search for lower electronic states, in the DFT code (128 atoms): 219 s on 16 vCPUs (AMD EPYC).", "RPBE single point, with a search for lower electronic states, in the DFT code (128 atoms): 174 s on 16 vCPUs (AMD EPYC)."]}